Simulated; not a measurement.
{"formula": "K2MgSnPo4", "space_group": "I-42m", "property": "refractive index and optical absorption", "method": {"name": "r²SCAN+rVV10 by independent particles, moved to HSE06's gap, without excitons, local fields, phonons or spin–orbit coupling", "program": "dft", "known_error": "In our tests on 54 crystals with direct gaps over 1.2 eV, it missed the refractive index measured below the gap by 3% on average, while Abbe numbers were about a quarter too high, and absorption near the edge was often only half the measured."}, "notes": ["If p, d or f levels of Po form a band edge, spin–orbit coupling mixes them, which can brighten a weak or forbidden transition, though not one that parity forbids.", "The onsets share the error of HSE06's gap. We have no test against measurement on compounds of Po or At, and in our tests on 56 of Tl, Pb or Bi, HSE06 without spin–orbit coupling missed the measured gap by 0.5 eV on average, and was usually too wide.", "Coordinates of k are in the reciprocal axes of the conventional cell.", "The remaining notes are on the crystal's structure and ground state.", "Nearly all the compounds of Po from which the hull is built are copies of like elements' compounds, so a missing competing phase is likelier than usual.", "The ground state's two gaps alone don't show whether spin–orbit coupling has inverted the bands.", "Without spin–orbit coupling, the gap in r²SCAN+rVV10 of a compound of Pb, Bi or Po can be far wider than the real one, as it is in PbTe and Bi₂Te₃.", "With spin–orbit coupling a gap in r²SCAN+rVV10 is usually too narrow, unless the bands are inverted, so it needn't be nearer the real one than the gap without."], "caution": "Some of these results are doubtful; see the notes after them.", "structure": {"cell": {"a": 8.809, "c": 7.408}, "sites": [["K", "4c", 0, 0.5, 0], ["Mg", "2a", 0, 0, 0], ["Sn", "2b", 0, 0, 0.5], ["Po", "8i", 0.1794, 0.1794, 0.2558]], "relaxed_in": "r²SCAN+rVV10", "starting_structure": "a guess, made by putting other elements into another crystal's structure, with its cell estimated from like compounds, by learned potentials and a fit to DFT's volumes"}, "values": {"refractive_index_at_long_wavelengths": 2.86, "electronic_permittivity": 8.2, "refractive_index_at_589_nm": 4.07, "refractive_index_at_589_nm_by_polarisation": {"across c": 3.86, "along c": 4.47}, "birefringence_at_long_wavelengths": 0.338, "birefringence_at_589_nm": 0.607, "abbe_number": null, "onset_of_direct_absorption_at_1_per_μm_eV": 1.87, "onset_above_band_gap_eV": 0.79, "onset_of_direct_absorption_at_10_per_μm_eV": 2.1, "direct_absorption_at_589_nm_per_μm": 11, "efficiency_of_an_ideal_solar_cell_0.5_μm_thick_by_direct_absorption_percent": 14.2}, "ground_state": {"method": "r²SCAN+rVV10", "program": "dft", "energy_above_hull_meV_per_atom": 0, "magnetic_order": "none"}, "notes_on_the_results": {"notes": ["Every transition is moved up by 0.36 eV, which makes the least direct gap 1.28 eV, as in HSE06. The band gap in HSE06 is 1.08 eV, and without phonons nothing is absorbed between the two.", "The transition across r²SCAN+rVV10's least direct gap, at the zone-boundary point k = (1, 0, 0), is forbidden or nearly so: its Kane energy 2|p|²/m is under 0.01 eV. The first transition at that point whose mean Kane energy is 1 eV or more lies 1.53 eV higher.", "Direct absorption that is under 1 per μm, but can still matter in a thick piece, begins at the least direct gap of 1.28 eV.", "The polarisations' onsets lie close together: their spread, from where one reaches 1 per μm to where all do, is 0.05 eV.", "Up to 8 eV, the mean ε₂, smoothed by 0.1 eV, has peaks of 10 at 2.5 eV, 11 at 3.9 eV, 10 at 4.5 eV and 10 at 5.4 eV.", "Light of 589 nm lies above the direct gap, so the index there is the real part of a complex one, which we haven't tested and which can change fast with the wavelength. The mean index doesn't rise from 656 nm to 486, where it is 3.58 and 3.18, so it has no Abbe number.", "Sunlight (AM1.5G) offers 44.7 mA/cm² above the band gap of 1.08 eV, of which a film 500 nm thick on a mirror, with no reflection at its front, absorbs 20.2 by direct transitions. With only the radiative loss of a perfect absorber with that gap, a film's efficiency would be 14.2%.", "Spin–orbit coupling, which is left out, narrows the least direct gap by 0.28 eV, and may move the onsets by as much. A solar cell's efficiency could be far from this one."]}, "run_times": {"this_property": ["HSE06 single point with band energies (8 atoms, 45 k-points, bands at 5 k-points): 52 s on 16 vCPUs (Intel Xeon).", "r²SCAN+rVV10 single point with independent-particle optics, 2 runs (8 atoms, 4×4×4 k-mesh): 28 s (1 k-point for the optics, 15 empty bands) and 2.6 min (50 empty bands, k·p interpolation between the k-points) on 4 vCPUs (Intel Xeon).", "Together these used 26 vCPU-minutes."]}}